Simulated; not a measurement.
{"formula": "Ba4Fe2WMoO12", "space_group": "C2", "property": "magnetic ground state among collinear orders", "method": {"name": "r²SCAN+U (U = 2.5 eV on Fe, 3 eV on W and 2.7 eV on Mo)", "program": "dft", "known_error": "On oxides and halides with a U in our tests, it told rightly whether a magnet has a net moment or is an antiferromagnet in 158 of 184, missed measured ordered moments by 0.3 μB on average, and gave an order to 10 of 11 that really have none. Its competing phases and elements may have used any of our builds. Put on one zero, their energies agreed within 0.13 meV per atom in nine of ten, but about one magnetic run in fifty ended in another state."}, "notes": ["The moments are spins alone, and a site's is that within a sphere whose radius is about 0.4 of its atom's shortest bond.", "A label such as O6 counts that element's sites, in the structure's order.", "The values with spin–orbit coupling rest on a further run, with no atom moved and the spins started along c. All the others leave it out.", "In our tests on oxides, the gap in r²SCAN with a U missed measured ones by 0.5 eV on average, and was about as often too wide as too narrow.", "With a U, an order of the d orbitals can distort a crystal far more than it really does."], "caution": "Some of these results are doubtful; see the notes after them.", "values": {"magnetic_order": "antiferromagnetic", "kind_of_order_is_decided_in_this_method": true, "net_moment_μB_per_formula_unit": 0.0, "site_moments_μB": {"Fe": [3.48, -3.48], "O6": [0.04, -0.04], "O5": [0.03, -0.03], "O4": [0.03, -0.03]}, "with_spin_orbit": {"sizes_of_spin_moments_μB": {"Fe": 3.48}}, "without_it_on_the_same_k_points": {"sizes_of_spin_moments_μB": {"Fe": 3.48}}, "list_of_orders": [{"order": "the ground state's order (spins opposed in half of the Fe–Fe pairs at 5.74 Å and half at 5.78 Å)", "energy_meV_per_magnetic_atom": -10.6}, {"order": "spins opposed in 1/4 of the Fe–Fe pairs at 5.74 Å and 3/4 at 5.78 Å", "energy_meV_per_magnetic_atom": -5.6}, {"order": "spins opposed in 3/4 of the Fe–Fe pairs at 5.74 Å and half at 5.78 Å", "energy_meV_per_magnetic_atom": -4.6}, {"order": "spins opposed in 1/4 of the Fe–Fe pairs at 5.74 Å and 1/4 at 5.78 Å", "energy_meV_per_magnetic_atom": -1.8}, {"order": "parallel spins", "energy_meV_per_magnetic_atom": 0}]}, "structure": {"cell": {"a": 10.036, "b": 5.736, "c": 10.038, "beta": 110.34}, "sites": [["Ba", "4c", 0.1253, 0, 0.3761], ["Ba", "4c", 0.1248, 0.4944, 0.874], ["Fe", "4c", 0.2499, 0.4974, 0.2505], ["W", "2a", 0, 0.9923, 0], ["Mo", "2b", 0, 0.5016, 0.5], ["O", "4c", 0.1164, 0.5069, 0.3829], ["O", "4c", 0.1167, 0.988, 0.8831], ["O", "4c", 0.1185, 0.2245, 0.1185], ["O", "4c", 0.1187, 0.2706, 0.6182], ["O", "4c", 0.1201, 0.747, 0.6195], ["O", "4c", 0.1199, 0.7485, 0.1195]], "relaxed_in": "r²SCAN+U (U = 2.5 eV on Fe, 3 eV on W and 2.7 eV on Mo)", "starting_structure": "a calculated one from the Alexandria database"}, "ground_state": {"method": "r²SCAN+U", "program": "dft", "energy_above_hull_meV_per_atom": 0}, "notes_on_the_results": {"notes": ["By their coarse meshes of k-points, the list's energies can be several meV off.", "The crystal's relaxation began in space group R-3m with 20 atoms in the primitive cell, and didn't keep that symmetry.", "Spins are opposed in half of the Fe–Fe pairs at 5.73 Å and in half at 5.78 Å. The spins form alternating (100) layers, 4.7 Å apart.", "This is the lowest state found from 11 collinear starts. The list's distances and energies, per Fe, are from rougher runs with fewer k-points, on the structure relaxed from parallel spins. With the two compared states relaxed and with the full k-points, this state lies 10.7 meV per Fe below parallel spins. The list leaves out further states, from −2.8 up.", "The electrons with a U may settle in several states, and this is the lowest that a search found in this cell. The orbitals with a U have less symmetry than the starting structure, and the atoms were free to follow. A run that starts from free atoms' orbitals, with high parallel spins, ends instead in another insulating state. That lies 3 meV per atom above the lowest state that a search of the orbitals finds, with both on a starting guess that a learned potential had relaxed and DFT hadn't."]}}